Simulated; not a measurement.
{"series": "Capture at the levels of Mo_C in diamond", "what_changes": "the charge", "about": "These values are gathered from the members' own records, and the series may have further members that aren't given here. A pair of members is compared in the methods that have both. The methods disagree on it if two put it in opposite orders, each by more than any stated margin, and it's otherwise too close to tell if one is within that margin. Signs are counted likewise. A percentage is null where the mean size is within the margin. Agreement between methods doesn't show that they're right.", "quantities": [{"quantity": "the level above the valence band, in eV", "methods_and_checks": ["DFT, in supercells of 120 to 224 sites, with the screened hybrid HSE06, r²SCAN with 1/ε∞ of exact exchange (DD-r²SCAN), the middle-range hybrid HISS and plain r²SCAN. Each has its own band edges and its own curves, along the line between the two charges' minima. A small v is a vacancy. HSE06's levels passed their lab check, missing 55 measured ones, mostly in Si, Ge and GaN, by 0.13 eV on average (10% of the gap), while HISS's and r²SCAN's failed it. HSE06's differences within a host missed by 0.14 eV, nearly their own mean size, its only three in oxides were about 0.4 eV too shallow, and no gate oxide or silicon nitride was checked."], "members": [{"member": "(+2/+1)", "note": "Its own record has further notes. It's outside the gap in r²SCAN.", "HSE06": 0.12, "DD-r²SCAN": 0.14, "HISS": 0.25, "r²SCAN": -0.3}, {"member": "(+1/0)", "note": "Its own record has further notes.", "HSE06": 0.79, "DD-r²SCAN": 0.8, "HISS": 1.06, "r²SCAN": 0.29}, {"member": "(0/-1)", "HSE06": 4.04, "DD-r²SCAN": 4.27, "HISS": 4.55, "r²SCAN": 3.54}], "agreement": {"margin": 0.03, "all methods": {"on_each_member's_sign": {"agree": 2, "disagree": 1}, "on_each_pair's_order": {"agree": 3, "disagree": 0}}, "DD-r²SCAN against HSE06": {"on_each_member's_sign": {"agree": 3, "disagree": 0}, "on_each_pair's_order": {"agree": 3, "disagree": 0}, "mean_difference": 0.0867, "mean_absolute_difference_as_percent_of_the_mean_size": 5.3, "mean_absolute_difference_in_changes_between_members_as_percent_of_their_mean_size": 5.6}, "HISS against HSE06": {"on_each_member's_sign": {"agree": 3, "disagree": 0}, "on_each_pair's_order": {"agree": 3, "disagree": 0}, "mean_difference": 0.303, "mean_absolute_difference_as_percent_of_the_mean_size": 18.4, "mean_absolute_difference_in_changes_between_members_as_percent_of_their_mean_size": 9.7}, "r²SCAN against HSE06": {"on_each_member's_sign": {"agree": 2, "disagree": 1}, "on_each_pair's_order": {"agree": 3, "disagree": 0}, "mean_difference": -0.473, "mean_absolute_difference_as_percent_of_the_mean_size": 28.7, "mean_absolute_difference_in_changes_between_members_as_percent_of_their_mean_size": 2.0}}}, {"quantity": "the mean of the two charges' relaxation energies, in eV", "methods_and_checks": ["DFT, in supercells of 120 to 224 sites, with the screened hybrid HSE06, r²SCAN with 1/ε∞ of exact exchange (DD-r²SCAN), the middle-range hybrid HISS and plain r²SCAN. Each has its own band edges and its own curves, along the line between the two charges' minima. A small v is a vacancy. These missed their lab check: 20 in HSE06, mostly in GaN, were too large by 0.17 eV on average (53% of their mean), as an offset and not a factor, though changes within a host were good to 28%."], "members": [{"member": "(+2/+1)", "note": "Its own record has further notes.", "HSE06": 0.87, "DD-r²SCAN": 0.87, "HISS": 0.9, "r²SCAN": 0.81}, {"member": "(+1/0)", "note": "Its own record has further notes.", "HSE06": 0.1, "DD-r²SCAN": 0.1, "HISS": 0.09, "r²SCAN": 0.1}, {"member": "(0/-1)", "HSE06": 0.03, "DD-r²SCAN": 0.03, "HISS": 0.03, "r²SCAN": 0.03}], "agreement": {"margin": 0.03, "all methods": {"on_each_member's_sign": {"agree": 2, "disagree": 0, "too_close_to_tell": 1}, "on_each_pair's_order": {"agree": 3, "disagree": 0}}, "DD-r²SCAN against HSE06": {"on_each_member's_sign": {"agree": 2, "disagree": 0, "too_close_to_tell": 1}, "on_each_pair's_order": {"agree": 3, "disagree": 0}, "mean_difference": 0.0, "mean_absolute_difference_as_percent_of_the_mean_size": 0.0, "mean_absolute_difference_in_changes_between_members_as_percent_of_their_mean_size": 0.0}, "HISS against HSE06": {"on_each_member's_sign": {"agree": 2, "disagree": 0, "too_close_to_tell": 1}, "on_each_pair's_order": {"agree": 3, "disagree": 0}, "mean_difference": 0.00667, "mean_absolute_difference_as_percent_of_the_mean_size": 4.0, "mean_absolute_difference_in_changes_between_members_as_percent_of_their_mean_size": 4.8}, "r²SCAN against HSE06": {"on_each_member's_sign": {"agree": 2, "disagree": 0, "too_close_to_tell": 1}, "on_each_pair's_order": {"agree": 3, "disagree": 0}, "mean_difference": -0.02, "mean_absolute_difference_as_percent_of_the_mean_size": 6.0, "mean_absolute_difference_in_changes_between_members_as_percent_of_their_mean_size": 7.1}}}]}